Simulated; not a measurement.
{"formula": "Ba2AuGeSi2", "space_group": "Fmmm", "property": "orbital make-up of the electronic states", "method": {"name": "r²SCAN, with Löwdin's projections of the states", "program": "our DFT code", "known_error": "In our tests on 61 crystals, our DFT code and VASP agreed within 0.05 eV on a centre and 1 point on a share nine times in ten, but another choice of orbitals often changes a share by 10 to 60% of itself, and typically moves a centre by 0.1 eV, or by 0.3 for an early metal's d and 0.7 for a metal's p."}, "notes": ["Our DFT code projects the states on free atoms' orbitals, made orthogonal by Löwdin's method, and our own script averages over energy, so counts and shares are approximate.", "A shell's centre is the mean energy of the middle 80% of its filled states, over all its element's atoms, and its marks are the means around their 10% and 90% points. Its count includes its share of the bonds, so a formally empty shell has one too.", "Energies are from the Fermi level, and states are counted down to −12 eV, or −17 for Ba 5p, Ge 4s, Ge 4p and Si 3p. A shell may have gaps between its marks, so its centre is a mean and needn't be a level. Weight in a distant band can pull a mark far out, and the centre too.", "Densities of states are of both spins, and are converged to about 5%, except beside narrow peaks and in dips. Those at the Fermi level are averaged over about 0.1 eV, so beside a steep edge they take in its tail.", "The rest of the states lies in shells that aren't named, such as most elements' outer s, or in no orbital, as between the atoms. Most metals' empty p shells aren't projected on, so their neighbours' counts and shares take in part of that weight.", "The empty d shell of Ba is projected on for the shares, and not for the counts.", "The d shell of Ba is wide enough to take in part of the neighbours' states, so its weight at the Fermi level can be too high.", "These states are calculated without spin–orbit coupling, which would split Au 5d and Ba 5p."], "structure": {"cell": {"a": 8.598, "b": 10.033, "c": 14.893}, "sites": [["Ba", "8f", 0.25, 0.25, 0.25], ["Ba", "8h", 0, 0.2451, 0], ["Au", "8i", 0, 0, 0.3399], ["Ge", "8i", 0, 0, 0.1626], ["Si", "16n", 0.2478, 0, 0.08]], "relaxed_in": "r²SCAN", "starting_structure": "a calculated one from the Open Quantum Materials Database"}, "values": {"filled_shells": {"Ba 5p": {"electrons_per_atom": 6.0, "centre_eV": -13.77, "lower_mark_eV": -14.1, "upper_mark_eV": -13.0}, "Au 5d": {"electrons_per_atom": 9.7, "centre_eV": -5.11, "lower_mark_eV": -6.1, "upper_mark_eV": -4.0}, "Ge 4s": {"electrons_per_atom": 1.5, "centre_eV": -8.71, "lower_mark_eV": -10.6, "upper_mark_eV": -3.7}, "Ge 4p": {"electrons_per_atom": 3.5, "centre_eV": -2.74, "lower_mark_eV": -7.3, "upper_mark_eV": -0.7}, "Si 3p": {"electrons_per_atom": 3.4, "centre_eV": -2.88, "lower_mark_eV": -7.6, "upper_mark_eV": -0.7}}, "states_at_the_fermi_level_per_eV_per_atom": 0.15, "mean_states_per_eV_per_atom_in_ranges_from_the_fermi_level": {"−1.5 to 0 eV": 0.4, "−0.3 to 0 eV": 0.13, "0 to 0.3 eV": 0.29, "0 to 1.5 eV": 0.37}, "shares_at_the_fermi_level_percent": {"Ba 5d": 48, "Si 3p": 28, "Ge 4p": 10, "Au 5d": 2, "Ge 4s": 1, "the rest": 11}, "states_at_the_fermi_level_per_eV_per_atom_of_its_element": {"Ba 5d": 0.21, "Au 5d": 0.022, "Ge 4s": 0.009, "Ge 4p": 0.094, "Si 3p": 0.13}}, "ground_state": {"method": "r²SCAN", "program": "our DFT code", "energy_above_hull_meV_per_atom": 0, "magnetic_order": "none"}, "notes_on_the_results": {"notes": ["Within 1.5 eV of the Fermi level the density of states, per eV and atom and averaged over about 0.1 eV, is highest (0.68) at the lower end of that range. Within 1.5 eV of the Fermi level it is lowest (0.12) at −0.10 eV."]}, "run_times": {"this_property": ["Our DFT code, r²SCAN single point with density of states, 2 runs (12 atoms, 6×6×6 k-mesh, 11×11×11 k-mesh for the density of states): 39 to 40 s each on 16 vCPUs (AMD EPYC).", "Of these, the runs added for the analysis of the shells (methods run: r²SCAN) used 10 vCPU-minutes.", "Of these, the runs added for the analysis of the Fermi level (methods run: r²SCAN) used 11 vCPU-minutes.", "A calculation may also rest on runs that weren't added for it."]}}